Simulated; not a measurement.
{"formula": "Ag6Zn6In", "space_group": "Immm", "property": "relaxed structure and formation energy", "method": {"name": "r²SCAN", "program": "dft", "known_error": "On alloys and other crystals with few anions or none in our tests, it missed measured formation enthalpies by 0.05 eV per atom and volumes by 1.5% on average. Its competing phases and elements may have used any of our builds. Put on one zero, their energies agreed within 0.13 meV per atom in nine of ten, but about one magnetic run in fifty ended in another state."}, "notes": ["A learned potential took the relaxation's first steps, and DFT finished it. No distortion of lower symmetry was looked for, except any that an order of spins or orbitals brings, so the crystal may be unstable against one.", "The hull is built from a list of measured and predicted phases of these elements, in the same method. Most of those were relaxed by a learned potential and then loosely by DFT, which in a few left the potential's cell as it was.", "In our tests the cohesive energies of 22 transition metals missed by 0.4 eV per atom on average, and a compound carries its elements' errors in proportion.", "The states at the Fermi level are averaged over about 0.1 eV.", "A label such as Ag1 counts that element's sites, in the structure's order.", "The formation energy is relative to fcc Ag, hcp Zn and tetragonal In.", "Our list of phases has no other structure of this formula, so none was compared."], "values": {"formation_energy_eV_per_atom": -0.027, "energy_above_hull_meV_per_atom": 26, "cohesive_energy_eV_per_atom": 2.21, "band_gap_eV": 0.0, "states_at_fermi_level_per_eV_per_atom": 0.22, "unenhanced_sommerfeld_coefficient_mJ_per_K2_per_mol_of_atoms": 0.51, "density_g_per_cm3": 8.99, "volume_Å3_per_atom": 16.4, "magnetic_order": "none", "dimensions_of_bonding": 3, "is_polar": false, "nearest_neighbours_Å": {"Zn–Zn": 2.57, "Ag–Zn": 2.74, "Ag–In": 3.01}, "neighbours": {"Ag1": "6 Zn at 2.78 Å, 7 Ag (1 at 2.84, 2 at 2.94 and 4 at 3.24 Å) and 1 In at 3.02 Å", "Ag2": "6 Zn (4 at 2.74 and 2 at 2.78 Å), 5 Ag (2 at 2.94, 1 at 3.16 and 2 at 3.18 Å) and 2 In at 3.01 Å", "Ag3": "6 Zn (4 at 2.74 and 2 at 2.76 Å), 7 Ag (1 at 2.76, 2 at 3.18 and 4 at 3.24 Å) and 1 In at 3.29 Å", "Zn1": "4 Zn at 2.57 Å, 6 Ag (2 at 2.76 and 4 at 2.78 Å) and 2 In at 3.43 Å [distorted icosahedron]", "Zn2": "4 Zn at 2.57 Å, 6 Ag (4 at 2.74 and 2 at 2.78 Å) and 2 In at 3.47 Å [distorted icosahedron]", "In": "8 Ag (4 at 3.01, 2 at 3.02 and 2 at 3.29 Å) and 12 Zn (4 at 3.43 and 8 at 3.47 Å)"}, "lowest_mixture_of_other_formulas": [{"formula": "Ag6Zn7", "space_group": "R-3m", "share_of_atoms": 0.857, "formation_energy_eV_per_atom": -0.052, "structure_is_from": "Alexandria"}, {"formula": "AgIn2", "space_group": "Fm-3m", "share_of_atoms": 0.099, "formation_energy_eV_per_atom": -0.066, "structure_is_by_analogy": true}, {"formula": "Ag3In", "space_group": "Pmmn", "share_of_atoms": 0.044, "formation_energy_eV_per_atom": -0.054, "structure_is_by_analogy": true}], "energy_above_that_mixture_meV_per_atom": 26}, "structure": {"cell": {"a": 5.133, "b": 8.893, "c": 9.34}, "sites": [["Ag", "4g", 0, 0.3401, 0], ["Ag", "4h", 0, 0.3221, 0.5], ["Ag", "4i", 0, 0, 0.3521], ["Zn", "4j", 0.5, 0, 0.2443], ["Zn", "8k", 0.25, 0.25, 0.25], ["In", "2a", 0, 0, 0]], "relaxed_in": "r²SCAN", "before_relaxation": {"source": "a calculated one from the Alexandria database", "space_group": "Immm", "cell": {"a": 5.147, "b": 8.995, "c": 9.619}, "sites": [["Ag", "4g", 0, 0.3404, 0], ["Ag", "4h", 0, 0.3222, 0.5], ["Ag", "4i", 0, 0, 0.3551], ["Zn", "4j", 0.5, 0, 0.2447], ["Zn", "8k", 0.25, 0.25, 0.25], ["In", "2a", 0, 0, 0]]}}, "notes_on_the_results": {"notes": ["The AgIn₂ in the mixture lies 19 meV per atom below a measured form, which is in space group I4/mcm (COD 1509415).", "No lower state came from starting with parallel spins."]}, "run_times": {"relaxation_and_ground_state": ["The learned potential PET-MAD, first guess at the structure, which DFT may not use (13 atoms): 16 s on 4 vCPUs (AMD EPYC).", "r²SCAN single point, 4 runs (13 atoms): from 21 s (160 k-points, light settings) to 43 s (160 k-points, spin-polarised, light settings) on 4 vCPUs (Intel Xeon), summing to 2.1 min.", "r²SCAN single point (13 atoms, 500 k-points): 21 s on 16 vCPUs (Intel Xeon).", "r²SCAN relaxation, 2 runs (13 atoms): 9 s (180 k-points, 5 steps) and 25 s (500 k-points, 4 steps) on 16 vCPUs (Intel Xeon).", "r²SCAN single point with band energies (13 atoms, 256 k-points, bands at 228 k-points): 33 s on 16 vCPUs (Intel Xeon).", "Together these used 33 vCPU-minutes."]}}